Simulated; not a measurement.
{"formula": "Sc3AlO6", "space_group": "Cmc2_1", "property": "piezoelectric response", "method": {"name": "r²SCAN, from the Berry phases and stresses of strained cells, the Born charges and the vibrations at Γ, at 0 K", "program": "dft", "known_error": "In our tests of r²SCAN on three crystals like wurtzite, d₃₃ was 2 to 20% from the measured one, and a soft crystal's coefficients, or those whose electrons' and atoms' parts largely cancel, can be much further off."}, "notes": ["The coefficients are the independent ones of one domain, in Voigt's notation, with x along a and y in the plane of a and b. e is for a held strain, and d for a free crystal. Both change sign in the inverted crystal.", "The remaining notes are on the crystal's structure and ground state.", "The gap in r²SCAN is typically 20 to 30% too narrow, by our tests."], "caution": "The crystal's structure or ground state is in some doubt; see the notes after the results.", "structure": {"cell": {"a": 8.264, "b": 10.385, "c": 5.065}, "sites": [["Sc", "4a", 0, 0.1003, 0], ["Sc", "8b", 0.192, 0.3962, 0.0557], ["Al", "4a", 0, 0.3023, 0.585], ["O", "4a", 0, 0.2861, 0.2408], ["O", "4a", 0, 0.4574, 0.7288], ["O", "8b", 0.1595, 0.2305, 0.7631], ["O", "8b", 0.1618, 0.0227, 0.2779]], "relaxed_in": "r²SCAN", "starting_structure": "a calculated one from the Alexandria database"}, "values": {"largest_longitudinal_e_C_per_m2": 0.59, "largest_longitudinal_d_pC_per_N": 2.9, "largest_shear_d_pC_per_N": 7.6, "size_of_hydrostatic_d_pC_per_N": 0.2, "largest_longitudinal_g_mV_m_per_N": 19.6, "largest_thickness_coupling_k2_percent": 0.7, "largest_shear_thickness_coupling_k2_percent": 2.7, "largest_clamped_film_e31f_C_per_m2": 0.56, "largest_harvesting_figure_GPa": 2.2, "e_C_per_m2": {"e15": 0.44, "e24": 0.51, "e31": -0.12, "e32": -0.33, "e33": 0.59}, "d_pC_per_N": {"d15": 6.7, "d24": 7.6, "d31": -0.5, "d32": -1.6, "d33": 2.0}, "elastic_constants_GPa": {"C11": 355, "C12": 79.7, "C13": 102, "C22": 293, "C23": 98.4, "C33": 399, "C44": 66.9, "C55": 65.9, "C66": 34.9}}, "ground_state": {"method": "r²SCAN", "program": "dft", "energy_above_hull_meV_per_atom": 73, "magnetic_order": "none"}, "notes_on_the_results": {"notes": ["The longitudinal e is largest in size along c, at +0.59 C/m². Of that, +0.29 comes from the electrons with the atoms held, and +0.30 from the atoms' shifts, to which the vibration at 168 cm⁻¹ (76% O and 21% Sc, by kinetic energy) gives +0.48.", "A plate's most nearly longitudinal thickness vibration has a coupling k² of up to 0.7%, with the plate's normal along (x, y, z) = (0.38, 0.48, 0.79). Along it, the static permittivity with the cell held is 16.1, and the stiffness against stretching is 299 GPa. A shear thickness vibration's k² is up to 2.7%, with the normal along b. Its motion is along (x, y, z) = (0.00, 0.00, 1.00), with an e of 0.51 C/m² in size and a stiffness at zero field of 66.9 GPa. The static permittivity along that normal is 15.9.", "In a film that its substrate holds in the plane, the transverse coefficient e₃₁,f, which is the charge on its faces for a stretch in the plane, is up to 0.56 C/m² in size, with the film's normal along (x, y, z) = (0.00, 0.84, 0.54). With that normal, e₃₁,f is −0.56 C/m² for a stretch along (x, y, z) = (0.00, −0.54, 0.84), against −0.21 for one across that. Of the −0.56, +0.19 comes from the electrons with the atoms held, and −0.75 from the atoms' shifts. The harvesting figure e₃₁,f²/ε is up to 2.2 GPa, with the normal along (x, y, z) = (0.00, 0.84, 0.54), where the film's relative permittivity is 16.1.", "In size, the largest longitudinal d is 2.9 pC/N, along (x, y, z) = (0.71, 0.00, 0.70). The largest voltage coefficient g of a plate with electrodes on its faces, which is d over the free crystal's permittivity, both along its normal, is 19.6 mV m/N, along (x, y, z) = (0.00, 0.70, 0.71). The largest shear coefficient of any cut is 7.6 pC/N in size, with the field along b, and the shear in a plane that contains the field. The hydrostatic coefficient, which is the polarisation that an equal pressure on all sides gives, is 0.2 pC/N in size. For a field along the polar axis, in whichever sense gives the larger result, the least of the three principal strain coefficients is −1.6 pC/N.", "The remaining notes are on the crystal's structure and ground state.", "The crystal lies 73 meV per atom above another structure of this formula, one from Alexandria in space group R-3."]}, "run_times": {"this_property": ["r²SCAN DFPT Γ-point phonons, permittivity and Born charges with their ground state (20 atoms, 48 k-points, further k-points of its own for the field's response): 32 s on 16 vCPUs (AMD EPYC).", "r²SCAN single point with Berry-phase polarisation, 7 runs (20 atoms, 80 k-points): 15 to 26 s each on 4 vCPUs, summing to 2.5 min.", "Together these used 19 vCPU-minutes."]}}